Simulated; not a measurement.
{"formula": "SrScPd2Al", "space_group": "I-4m2", "property": "relaxed structure and formation energy", "method": {"name": "r²SCAN", "program": "dft", "known_error": "On alloys and other crystals with few anions or none in our tests, it missed measured formation enthalpies by 0.05 eV per atom and volumes by 1.5% on average. Its competing phases and elements may have used any of our builds. Put on one zero, their energies agreed within 0.13 meV per atom in nine of ten, but about one magnetic run in fifty ended in another state."}, "notes": ["A learned potential took the relaxation's first steps, and DFT finished it. No distortion of lower symmetry was looked for, except any that an order of spins or orbitals brings, so the crystal may be unstable against one.", "The hull is built from a list of measured and predicted phases of these elements, in the same method. Most of those were relaxed by a learned potential and then loosely by DFT, which in a few left the potential's cell as it was.", "In our tests the cohesive energies of 22 transition metals missed by 0.4 eV per atom on average, and a compound carries its elements' errors in proportion.", "The states at the Fermi level are averaged over about 0.1 eV.", "Our list of phases has no other structure of this formula, so none was compared."], "values": {"formation_energy_eV_per_atom": -0.729, "energy_above_hull_meV_per_atom": 67, "cohesive_energy_eV_per_atom": 4.25, "band_gap_eV": 0.0, "states_at_fermi_level_per_eV_per_atom": 0.64, "unenhanced_sommerfeld_coefficient_mJ_per_K2_per_mol_of_atoms": 1.51, "density_g_per_cm3": 5.68, "volume_Å3_per_atom": 21.76, "magnetic_order": "none", "dimensions_of_bonding": 3, "is_polar": false, "nearest_neighbours_Å": {"Pd–Al": 2.65, "Sc–Pd": 2.65, "Sr–Pd": 3.34}, "neighbours": {"Sr": "8 Pd at 3.34 Å, 4 Sc at 3.65 Å and 4 Al at 3.65 Å", "Sc": "4 Pd at 2.65 Å, 4 Al at 3.04 Å and 4 Sr at 3.65 Å [distorted cuboctahedron]", "Pd": "2 Sc at 2.65 Å, 2 Al at 2.65 Å, 1 Pd at 2.78 Å and 4 Sr at 3.34 Å", "Al": "4 Pd at 2.65 Å, 4 Sc at 3.04 Å and 4 Sr at 3.65 Å [distorted cuboctahedron]"}, "lowest_mixture_of_other_formulas": [{"formula": "Sr2Pd2Al", "space_group": "C2/c", "share_of_atoms": 0.5, "formation_energy_eV_per_atom": -0.692, "structure_is_by_analogy": true}, {"formula": "ScPdAl", "space_group": "Pnma", "share_of_atoms": 0.3, "formation_energy_eV_per_atom": -0.893, "structure_is_by_analogy": true}, {"formula": "ScPd", "space_group": "Pm-3m", "share_of_atoms": 0.2, "formation_energy_eV_per_atom": -0.908, "structure_is_from": "the Materials Project"}], "energy_above_that_mixture_meV_per_atom": 67}, "structure": {"cell": {"a": 4.293, "c": 11.804}, "sites": [["Sr", "2a", 0, 0, 0], ["Sc", "2c", 0, 0.5, 0.25], ["Pd", "4e", 0, 0, 0.3822], ["Al", "2d", 0, 0.5, 0.75]], "relaxed_in": "r²SCAN", "before_relaxation": {"source": "a calculated one from the Alexandria database", "space_group": "I-4m2", "cell": {"a": 4.297, "c": 11.97}, "sites": [["Sr", "2a", 0, 0, 0], ["Sc", "2c", 0, 0.5, 0.25], ["Pd", "4e", 0, 0, 0.3825], ["Al", "2d", 0, 0.5, 0.75]]}}, "notes_on_the_results": {"notes": ["The formation energy is relative to fcc Sr (ferromagnetic in r²SCAN, unlike the real metal; the moments lower that metal by about 8 meV per Sr atom), hcp Sc (ferromagnetic in r²SCAN, unlike the real metal; the moments lower that metal by about 40 meV per Sc atom), fcc Pd (ferromagnetic in r²SCAN, unlike the real metal; the moments lower that metal by about 10 meV per Pd atom) and fcc Al.", "The Sr₂Pd₂Al in the mixture lies 5 meV per atom below a measured form, which is in space group Fdd2 (COD 1561386).", "No lower state came from starting with parallel or opposed spins."]}, "run_times": {"relaxation_and_ground_state": ["The learned potential PET-MAD, first guess at the structure, which DFT may not use (5 atoms): 16 s on 4 vCPUs (AMD EPYC).", "r²SCAN single point, 8 runs: from 8 s (5 atoms, 288 k-points, light settings) to 27 s (10 atoms, 144 k-points, spin-polarised, light settings) on 4 vCPUs (AMD EPYC), summing to 1.9 min.", "r²SCAN single point (10 atoms, 144 k-points, spin-polarised, light settings): 15 s on 16 vCPUs (AMD EPYC).", "r²SCAN relaxation (5 atoms, 400 k-points, 5 steps): 19 s on 4 vCPUs (AMD EPYC).", "r²SCAN single point with band energies (5 atoms, 400 k-points, bands at 184 k-points): 20 s on 4 vCPUs (AMD EPYC).", "Together these used 15 vCPU-minutes."]}}